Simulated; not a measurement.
{"material": "amorphous Zr₅₀Nb₃₅Ti₁₅ oxide", "nominal_atomic_percent": {"Nb": 11.02, "O": 68.5, "Ti": 4.72, "Zr": 15.75}, "how_its_cells_were_made": "The learned potential PET-MAD-S 1.6 cooled 6 melts of about 100 atoms (starting temperature 3600 to 4100 K) at 79 to 90 K/ps, with its pressure corrected to DFT's, to 45% of their starting temperature, and then to 300 K in a few ps. VASP, in r²SCAN+rVV10 without spin, then relaxed each glass's atoms and volume at 0 K. Springs kept the hot anions from pairing. So fast a quench leaves more disorder than a real glass has, and the composition may really crystallise or unmix.", "cells": 6, "density": {"method": "The volume that VASP's r²SCAN+rVV10 gave after the learned potential's quench.", "known_error": "It was 4% from the measured density (root mean square) in 45 oxide glasses and dense films.", "g_per_cm3": 5.03}, "thermal_conductivity": {"method": "Calculated by the harmonic theory of Allen and Feldman, in r²SCAN+rVV10 without spin, by our plane-wave PAW DFT code. That relaxed each cell's atoms again at its volume, to 0.003 eV/Å, and found its force constants by perturbation theory, at 500 eV and Γ. They were interpolated to 4×4×4 wavevectors, with the long-ranged forces of the Born charges. A mode's diffusivity sums its couplings to the others by the heat flux, and we gave that sum's delta function a Gaussian's standard deviation of 1.1 to 1.2 meV, which is four spacings of the lower half of the modes. The modes have Bose–Einstein statistics, and the structure is frozen at every temperature. Anharmonicity, the long free paths of sound waves, any electrons' heat and a film's interfaces are left out.", "known_error": "It usually reads low, and it failed its check on films. For about 55 bulk oxide glasses at room temperature, it gave a median 0.8 of the measured value, and 0.65 to 1.1 for eight in ten. About a quarter of those were measured as diffusivities, which we multiplied by our own heat capacities. For 19 oxide and nitride films the median was 0.8 too, but that range was 0.5 to 1.6, and it predicted the changes between one laboratory's films no better than assuming none. In–Zn and In–Ga–Zn oxides read 0.45 to 0.75, and no oxide of Hf or Zr could be checked. Other temperatures are nearly unchecked, and the cold values can be much lower still, as Si₃N₄'s was at 100 K.", "numerical_tests": "In tests on three to fourteen oxide cells each, other k-points, a higher cutoff or HSE06 moved the value at 300 K by under 2%. Twice the atoms moved Al₂O₃'s by 2%, and SiO₂'s by −1 ± 8%. VASP's force constants, with our own sum, agreed within 3% in two cells.", "cautions": ["Some of these results are doubtful; see the notes after them."], "at_300_k_w_per_m_k": 0.983, "its_standard_error_over_the_cells": 0.02, "by_cell_at_300_k_w_per_m_k": {"1": 0.961, "2": 0.943, "3": 1.03, "4": 0.949, "5": 1.05, "6": 0.961}, "thermal_diffusivity_at_300_k_mm2_per_s": 0.398, "by_temperature_w_per_m_k": {"100 K": 0.465, "150 K": 0.665, "200 K": 0.808, "250 K": 0.91, "300 K": 0.983, "400 K": 1.07, "500 K": 1.13, "600 K": 1.16}, "notes_on_the_results": {"cautions": ["In cells 4 and 5, some interpolated modes away from Γ are imaginary, and are left out."]}}, "minimum_thermal_conductivity": {"method": "Cahill and Pohl's formula, for comparison, with the speeds of sound from Voigt's averages of VASP's r²SCAN+rVV10 elastic constants. For those a learned potential proposed how the ions follow a strain.", "known_error": "For about 75 oxides and nitrides, the value at 300 K was a median 1.0 times the measured one, and 0.7 to 1.6 for eight in ten. Such cells' Young's moduli average about a fifth under the measured ones, so the speeds are probably a tenth low.", "longitudinal_and_transverse_speeds_km_per_s": [5.6, 2.95], "at_300_k_w_per_m_k": 1.0, "at_high_temperature_w_per_m_k": 1.2}, "thermodynamics": {"method": "Our harmonic sums over the same r²SCAN+rVV10 modes of our DFT code, at constant volume.", "known_error": "They weren't checked against measurements. They leave out anharmonicity, expansion, the glass transition and the configurational entropy.", "heat_capacity_j_per_g_k": {"100 K": 0.188, "150 K": 0.297, "200 K": 0.381, "250 K": 0.444, "300 K": 0.491, "400 K": 0.55, "500 K": 0.584, "600 K": 0.604}, "vibrational_entropy_at_300_k_j_per_k_and_mole_of_atoms": 18.4, "zero_point_energy_mev_per_atom": 70.9}, "vibrations": {"method": "Our sums over the same harmonic r²SCAN+rVV10 modes and Allen–Feldman diffusivities of our DFT code, with the cells pooled. A participation ratio is 1 where all atoms share a mode's energy equally.", "known_error": "They weren't checked against measurements. In four cells of various glasses, VASP's wavenumbers agreed within about 5 cm⁻¹ (root mean square). So small a cell describes the lowest band poorly, and overstates a localised mode's participation ratio.", "columns": ["per cent of the modes", "their mean diffusivity in mm²/s", "per cent of the conductivity at 300 K", "their mean participation ratio at Γ", "per cent of the infrared intensity at Γ, by the Born charges of every cell"], "by_wavenumber_per_cm": {"0 to 50": [1.1, 1.211, 4.5, 0.2, 0.1], "50 to 100": [5.2, 0.635, 11.1, 0.31, 0.7], "100 to 150": [8.2, 0.509, 13.6, 0.34, 1.6], "150 to 200": [8.9, 0.455, 12.9, 0.4, 4.0], "200 to 250": [9.2, 0.409, 11.6, 0.44, 6.4], "250 to 300": [9.0, 0.376, 9.9, 0.45, 9.5], "300 to 350": [8.4, 0.341, 8.0, 0.45, 11.2], "350 to 400": [7.8, 0.312, 6.4, 0.43, 10.6], "400 to 450": [7.2, 0.299, 5.2, 0.39, 9.8], "450 to 500": [6.8, 0.285, 4.3, 0.36, 11.0], "500 to 550": [5.8, 0.279, 3.3, 0.32, 9.2], "550 to 600": [4.9, 0.286, 2.6, 0.29, 6.5], "600 to 650": [4.5, 0.282, 2.1, 0.26, 5.5], "650 to 700": [2.8, 0.325, 1.4, 0.29, 4.9], "700 to 750": [2.8, 0.314, 1.2, 0.27, 2.7], "750 to 800": [2.5, 0.325, 1.0, 0.25, 2.5], "800 to 850": [2.1, 0.245, 0.5, 0.17, 1.0], "850 to 900": [1.6, 0.193, 0.3, 0.11, 1.6], "900 to 950": [0.9, 0.144, 0.1, 0.07, 1.1], "950 to 1000": [0.1, 0.021, 0.0, 0.02, 0.0]}}, "dielectric_response": {"method": "Perturbation theory in r²SCAN+rVV10 by our DFT code, on a shifted 2×2×2 mesh, with the ions' part from the harmonic modes at Γ. One soft mode can dominate that part in a cell, so these are medians over every cell.", "known_error": "These weren't themselves checked against measurements. In 356 oxide cells both constants were a median 2% above those of a method in VASP, whose static constant erred by about 25% against measured oxides. That one was 1.6 to 1.8 times too high for five of nine films with much La or Zr, and only 0.4 to 0.6 of the four highest measured constants, those of Nb₂O₅, SrTa₂O₆, LaLuO₃ and a bismuth borate.", "electronic_dielectric_constant": 4.93, "static_dielectric_constant": 24.8, "mean_born_charges_e": {"Nb": 6.03, "O": -2.57, "Ti": 4.89, "Zr": 5.49}}, "run_times": ["r²SCAN+rVV10 relaxation, perturbation theory with a field and Allen–Feldman sums in our DFT code, 6 runs (98 to 102 atoms): 506 to 752 s each on 16 vCPUs (AMD EPYC)."]}